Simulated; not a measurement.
{"formula": "PtGeO4", "space_group": "C2/m", "property": "one free layer's structure and bands, and the energy to peel it off the crystal", "method": {"name": "r²SCAN+rVV10, with HSE06 for the gap that is marked so", "program": "dft", "known_error": "In our tests its exfoliation energies lay within the wide scatter of measurements for three crystals and 35% under the one measurement for a fourth, the gaps of 11 monolayers were on average a fifth narrower than tunnelling spectra give on a substrate (which itself narrows them), and the ionisation energies of three dichalcogenides were within 0.15 eV of the usual values on a substrate, so that with the narrow gaps their affinities came out 0.4 to 0.6 eV too large, while wide-gap BN's ionisation energy was 1.5 eV too small. Those tests were all without HSE06."}, "notes": ["X lies along the layer's a, and Y along its b.", "The layer's other figures leave out spin–orbit coupling.", "The shortest contact between the crystal's layers is O–O.", "The layer was relaxed with about 14 Å of vacuum between its images, keeping its symmetry, and wasn't tested for distortions or unstable vibrations. Its cell is converged to about 0.3% by its stress, with any steps made between relaxations in fixed cells.", "The space group and the ground state are the bulk crystal's, as are the sizes of the errors in the later notes, though their warnings about the method hold for the layer too.", "The remaining notes are on the crystal's structure and ground state.", "In our tests on compounds of Rh, Ir, Pd, Pt or Au with oxygen or a halogen, the gap in r²SCAN+rVV10 was typically 30 to 50% narrower than HSE06's, which may itself be too wide."], "caution": "Some of these results are doubtful; see the notes after them.", "structure": {"free_layer": {"layer_group_in_its_standard_setting": "p2/m11", "cell": {"a": 2.971, "b": 5.176, "gamma": 90.0}, "columns": ["element", "x", "y", "height_Å"], "atoms": [["Pt", 0.0, 0.0, 0.0], ["Ge", 0.5, 0.5, 0.0], ["O", 0.5, 0.1826, -0.964], ["O", 0.0, 0.657, -0.959], ["O", 0.0, 0.343, 0.959], ["O", 0.5, 0.8174, 0.964]], "relaxed_in": "r²SCAN+rVV10"}, "bulk_crystal": {"cell": {"a": 10.161, "b": 2.978, "c": 5.186, "beta": 121.25}, "sites": [["Pt", "2a", 0, 0, 0], ["Ge", "2d", 0, 0.5, 0.5], ["O", "4i", 0.1098, 0, 0.4546], ["O", "4i", 0.3899, 0, 0.0705]], "relaxed_in": "r²SCAN+rVV10", "starting_structure": "a calculated one from the Alexandria database"}}, "values": {"exfoliation_energy_meV_per_Å2": 23.0, "exfoliation_energy_meV_per_atom": 59, "exfoliation_energy_from_a_better_stacking_meV_per_Å2": 23.7, "layer_band_gap_eV": 2.48, "layer_gap_is_direct": false, "layer_least_direct_gap_eV": 2.61, "layer_valence_top_at": "S", "layer_conduction_bottom_at": "Y", "layer_band_gap_hse06_eV": 3.8, "layer_band_gap_with_spin_orbit_eV": 2.54, "layer_ionisation_energy_eV": 7.96, "layer_electron_affinity_eV": 5.47, "layer_magnetic_order": "none", "layer_thickness_between_outermost_nuclei_Å": 1.93, "layer_strain_when_freed_percent": -0.2, "layer_spacing_in_the_crystal_Å": 4.34, "shortest_contact_between_layers_Å": 2.95}, "ground_state": {"method": "r²SCAN+rVV10", "program": "dft", "energy_above_hull_meV_per_atom": 119, "magnetic_order": "none"}, "notes_on_the_results": {"notes": ["By an estimate from runs of rigid layers, the crystal would gain 0.8 meV/Å² by sliding its layers to another stacking.", "Where the edges lie is less sure than the gap, since other valleys may come close.", "In HSE06, by the DFT code, at the same positions and without spin–orbit coupling, the layer's gap is 3.80 eV, indirect by 0.19 eV. The crystal's gap in HSE06 is 3.54 eV.", "In the DFT code's r²SCAN+rVV10, the layer's gap is 2.54 eV with spin–orbit coupling and 2.48 eV without."]}, "run_times": {"this_property": ["r²SCAN+rVV10 single point, 10 runs (6 atoms): from 6 s to 13 s (both of those: 280 k-points) on 4 vCPUs (AMD EPYC), summing to 97 s.", "r²SCAN+rVV10 relaxation in a fixed cell, 4 runs (6 atoms, 40 k-points, cell with vacuum, 4 steps): 10 to 15 s each on 4 vCPUs (AMD EPYC), summing to 50 s.", "r²SCAN+rVV10 single point with band energies, 6 runs (6 atoms, cell with vacuum): from 10 s (40 k-points, bands at 15 k-points) to 23 s (36 k-points, bands at 91 k-points) on 4 vCPUs (AMD EPYC), summing to 87 s.", "HSE06 single point with band energies, 2 runs (6 atoms): 12 s (135 k-points, bands at 4 k-points) and 18 s (42 k-points, bands at 5 k-points) on 16 vCPUs (AMD EPYC).", "r²SCAN+rVV10+SOC single point with band energies (6 atoms, 24 k-points, bands at 14 k-points, cell with vacuum): 12 s on 16 vCPUs (AMD EPYC).", "Together these used 27 vCPU-minutes."]}}